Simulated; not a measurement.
{"formula": "AgSbTeO6", "space_group": "P-31c", "property": "lattice thermal conductivity", "of": {"temperature_K": 300}, "method": {"name": "the phonons' Boltzmann equation with three-phonon, four-phonon and isotope scattering, and wave-like tunnelling between branches, on forces from r²SCAN", "program": "The DFT code, phono3py 4.13 and FourPhonon 1.3, with our own scripts for the force constants", "known_error": "In our test of r²SCAN near 300 K on 44 crystals that are bonded in three dimensions, it lay typically 13% above single crystals' measured values and 50% above polycrystals', and one in ten was off by a factor of 2."}, "notes": ["The crystal is taken as perfectly ordered, and any mixing of its elements on one kind of site, as in a solid solution, would usually lower the conductivity, and greatly if their masses differ widely.", "The conductivity is a mean over directions, for the perfect lattice as it is at 0 K, whether or not that survives to this temperature.", "The force constants were fitted to the forces in 78 randomly displaced supercells, with Born charges found by perturbation theory with r²SCAN.", "The strongest bonds set the cubic forces' share, which says little of a loosely held atom.", "The carriers' medians are weighted by the heat that each mode carries, and that of the free path needn't be the product of the other two. These medians follow whichever modes still carry the heat, so more scattering can raise them.", "The carriers' speed along a direction is only its part that way, and the figures that name no direction are of the mean.", "Branches are counted from the lowest at each wavevector.", "The phonons' mesh has 405 wavevectors, and a listed mode's share of the heat is that of all its equivalent wavevectors together. The modes nearest Γ also stand for the longer waves that the mesh misses, so their shares, and those of the lowest frequencies, depend on the mesh. The four-phonon rates are sampled at random, so the lifetime and share of a mode that is scattered mostly that way can be far off.", "Tunnelling between branches is in the conductivity, and is left out of the shares of the heat and of the medians.", "Wavevectors q are in the reciprocal axes of the conventional cell.", "The values leave out spin–orbit coupling.", "The remaining notes are on the crystal's structure and ground state.", "r²SCAN puts Cu's and Ag's filled d levels too high, so such a compound's gap is typically 0.8 to 1.5 eV too narrow, and can close."], "caution": "Some of these results are doubtful; see the notes after them.", "values": {"conductivity_W_per_m_K": 4.1, "conductivity_by_axis_W_per_m_K": {"a": 5.6, "b": 5.6, "c": 1.1}, "isotopically_pure_conductivity_W_per_m_K": 4.2, "conductivity_in_100_nm_grains_W_per_m_K": 3.6, "conductivity_by_axis_within_one_100_nm_grain_W_per_m_K": {"a": 4.9, "b": 4.9, "c": 0.87}, "frequency_below_which_heat_is_carried_in_100_nm_grains_cm-1": {"50%": 118, "90%": 303}, "percent_of_heat_by_the_lowest_three_branches_in_100_nm_grains": 20, "lattice_thermal_diffusivity_mm2_per_s": 1.8, "isochoric_heat_capacity_MJ_per_m3_K": 2.24, "heat_carriers": {"median_free_path_nm": 7.9, "median_speed_km_per_s": 2.2, "median_lifetime_ps": 3.3, "percent_of_heat_capacity_that_carries_half_the_heat": 5.6}, "heat_carriers_along_the_best_direction": {"median_speed_km_per_s": 2.0, "median_lifetime_ps": 3.2, "percent_of_heat_capacity_that_carries_half_the_heat": 3.2}, "heat_carriers_along_the_worst_direction": {"median_speed_km_per_s": 1.1, "median_lifetime_ps": 7.0, "percent_of_heat_capacity_that_carries_half_the_heat": 0.7}, "frequency_below_which_heat_is_carried_cm-1": {"50%": 105, "90%": 297}, "percent_of_heat_by_frequency_cm-1": {"0 to 50": 23, "50 to 100": 26, "100 to 150": 11, "150 to 200": 12, "200 to 250": 4, "250 to 300": 15, "300 to 350": 5, "over 350": 4}, "percent_of_heat_by_branch": {"1": 7, "2": 11, "3": 4, "4": 11, "5": 6, "6": 5, "7 to 54": 57}, "modes_that_carry_the_most_heat": [{"branch": 4, "at": "q = (1/9, 0, 0)", "equivalent_wavevectors": 6, "frequency_cm-1": 49, "speed_km_per_s": 5.4, "lifetime_ps": 12, "percent_of_heat": 4.2}, {"branch": 4, "at": "q = (1/9, 0, 1/5)", "equivalent_wavevectors": 12, "frequency_cm-1": 50, "speed_km_per_s": 5.0, "lifetime_ps": 7.4, "percent_of_heat": 3.7}, {"branch": 5, "at": "q = (1/9, 0, 2/5)", "equivalent_wavevectors": 12, "frequency_cm-1": 55, "speed_km_per_s": 4.2, "lifetime_ps": 6.4, "percent_of_heat": 1.8}, {"branch": 2, "at": "q = (1/9, 0, 0)", "equivalent_wavevectors": 6, "frequency_cm-1": 23, "speed_km_per_s": 2.7, "lifetime_ps": 19, "percent_of_heat": 1.7}, {"branch": 2, "at": "q = (1/9, 0, 1/5)", "equivalent_wavevectors": 12, "frequency_cm-1": 25, "speed_km_per_s": 2.6, "lifetime_ps": 11, "percent_of_heat": 1.5}, {"branch": 3, "at": "q = (0, 0, 1/5)", "equivalent_wavevectors": 2, "frequency_cm-1": 21, "speed_km_per_s": 3.1, "lifetime_ps": 40, "percent_of_heat": 1.3}, {"branch": 2, "at": "q = (2/9, −1/9, 1/5)", "equivalent_wavevectors": 6, "frequency_cm-1": 40, "speed_km_per_s": 2.5, "lifetime_ps": 23, "percent_of_heat": 1.1}, {"branch": 1, "at": "q = (1/9, 0, 1/5)", "equivalent_wavevectors": 12, "frequency_cm-1": 21, "speed_km_per_s": 2.2, "lifetime_ps": 11, "percent_of_heat": 1.1}], "heat_capacity_weighted_anharmonic_linewidth_percent_of_frequency": 1.5, "cubic_forces_at_classical_thermal_displacements_percent_of_harmonic": 13, "four_phonon_percent_of_heat_carrying_phonons_scattering": 18, "tunnelling_percent_of_conductivity": 6}, "structure": {"cell": {"a": 5.25, "c": 10.4}, "sites": [["Ag", "2b", 0, 0, 0], ["Sb", "2c", "1/3", "2/3", 0.25], ["Te", "2d", "2/3", "1/3", 0.25], ["O", "12i", 0.0082, 0.3812, 0.6455]], "relaxed_in": "r²SCAN", "starting_structure": "a calculated one from the Alexandria database"}, "ground_state": {"method": "r²SCAN", "program": "dft", "energy_above_hull_meV_per_atom": 0, "magnetic_order": "none"}, "notes_on_the_results": {"notes": ["The conductivity would be 35% higher without four-phonon scattering, and 1% lower in the relaxation-time approximation.", "Our own correction for the longest sound waves, which phono3py's mesh samples poorly, gives 6% of the conductivity.", "The grains' walls are taken to scatter every phonon. The conductivity in grains includes 0.23 W/(m K) of tunnelling, which was calculated again with the walls' scattering added to the modes' widths. The values by axis within one grain include tunnelling.", "Tunnelling isn't calculated again for the mean values without four-phonon scattering and with one isotope of each element, but is held at 0.23 W/(m K).", "By the fitted force constants, the lowest optical mode at Γ is 33 cm⁻¹, moving the atoms mostly perpendicular to c, with 37% of its kinetic energy on Te, 35% on Sb and 28% on O; and the lowest mode of the waves that double the cell, at A, is 22 cm⁻¹, moving the atoms mostly perpendicular to c, with 30% of its kinetic energy on Te, 29% on Sb, 23% on O and 18% on Ag. Under 40 cm⁻¹ the fit can be off by tens of cm⁻¹, and can hide a weak instability. A mode can be low because its atoms are heavy, so these shares needn't show which atom is held most loosely.", "A separate calculation of its harmonic spectrum, by frozen waves, found no imaginary mode at its own wavevectors."]}, "run_times": {"this_property": ["Drawing of randomly displaced supercells: 2 s on 4 vCPUs (AMD EPYC).", "r²SCAN single point, 82 runs: from 9 s (54 atoms, 2×2×2 k-mesh) to 42 s (90 atoms, 12 k-points) on 16 vCPUs (AMD EPYC), summing to 26 min.", "r²SCAN DFPT permittivity and Born charges with their ground state (18 atoms, 196 k-points, further k-points of its own for the field's response): 72 s on 16 vCPUs (AMD EPYC).", "phono3py and FourPhonon, phonon Boltzmann transport with three-phonon scattering and randomly sampled four-phonon processes, after a fit of force constants to given forces (18 atoms, 405 three-phonon q-points): 5.2 min on 16 vCPUs (AMD EPYC).", "Together these used 8.7 vCPU-hours."]}}